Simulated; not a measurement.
{"formula": "Y5TaN6", "space_group": "C2/m", "property": "electric field gradients and quadrupole couplings", "method": {"name": "r²SCAN", "program": "dft", "known_error": "In our tests on 74 crystals, 83 quadrupole couplings of various elements lay typically 10% from the measured ones, and within 25% four times in five, though small ones can be far off."}, "notes": ["The gradients are for atoms at rest. Vzz is the tensor's principal value of largest size. A coupling is the size of eQVzz/h, for the isotope's tabulated quadrupole moment Q (Stone, IAEA, INDC(NDS)-0833, 2021). A site's number counts its element's sites in the structure's order.", "Spin–orbit coupling is left out, which can move the gradients at and beside Ta. In our tests it moved some heavy elements' by next to nothing, and Bi's in Bi₂Se₃ by over half."], "caution": "Some of these results are doubtful; see the notes after them.", "structure": {"cell": {"a": 5.857, "b": 10.136, "c": 5.85, "beta": 109.49}, "sites": [["Y", "2a", 0, 0, 0], ["Y", "4g", 0, 0.3337, 0], ["Y", "4h", 0, 0.1667, 0.5], ["Ta", "2d", 0, 0.5, 0.5], ["N", "4i", 0.2692, 0, 0.7361], ["N", "8j", 0.2327, 0.3455, 0.7338]], "relaxed_in": "r²SCAN", "starting_structure": "a guess, made by putting other elements into a known structure and scaling its cell"}, "values": {"sites": {"Y1": {"Vzz_1e21_V_per_m2": 9.39, "asymmetry": 0.51}, "Y2": {"Vzz_1e21_V_per_m2": -5.37, "asymmetry": 0.1}, "Y3": {"Vzz_1e21_V_per_m2": 2.26, "asymmetry": 0.11}, "Ta": {"Vzz_1e21_V_per_m2": 2.43, "asymmetry": 0.33, "isotope": "181Ta", "quadrupole_coupling_size_MHz": 186, "highest_NQR_line_MHz": 39.5}, "N1": {"Vzz_1e21_V_per_m2": 1.4, "asymmetry": 0.43, "Vzz_axis": "towards a neighbouring Ta", "isotope": "14N", "quadrupole_coupling_size_MHz": 0.691, "highest_NQR_line_MHz": 0.592}, "N2": {"Vzz_1e21_V_per_m2": 1.37, "asymmetry": 0.25, "Vzz_axis": "towards a neighbouring Ta", "isotope": "14N", "quadrupole_coupling_size_MHz": 0.679, "highest_NQR_line_MHz": 0.552}}}, "ground_state": {"method": "r²SCAN", "program": "dft", "energy_above_hull_meV_per_atom": 29, "magnetic_order": "none"}, "notes_on_the_results": {"notes": ["By Löwdin's projections, N1's p orbital along the axis of Vzz holds 1.40 electrons, and the two across it 1.43 each on average; N2's p orbital along the axis of Vzz holds 1.40 electrons, and the two across it 1.43 each on average. These counts move charge from anions to cations, so they compare only between sites with like neighbours, and to about 0.03 electron. In our tests an imbalance of under 0.2 electron followed the gradient poorly.", "At Y1, Y2, Y3 and Ta, a coarser mesh of k-points may change the gradient by up to a quarter, or by 0.04 × 10²¹ V/m² where it is small."]}, "run_times": {"this_property": ["r²SCAN single point with electric field gradients, 2 runs (12 atoms): 7 s (576 k-points) and 18 s (11×11×11 k-mesh) on 16 vCPUs (AMD EPYC).", "r²SCAN single point (12 atoms, 576 k-points): 14 s on 16 vCPUs (AMD EPYC).", "Together these used 10 vCPU-minutes."]}}